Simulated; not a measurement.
{"formula": "MgAg6Ga8", "space_group": "R-3", "property": "electric field gradients and quadrupole couplings", "method": {"name": "r²SCAN", "program": "dft", "known_error": "In our tests on 74 crystals, 83 quadrupole couplings of various elements lay typically 10% from the measured ones, and within 25% four times in five, though small ones can be far off."}, "notes": ["The gradients are for atoms at rest. Vzz is the tensor's principal value of largest size. A coupling is the size of eQVzz/h, for the isotope's tabulated quadrupole moment Q (Stone, IAEA, INDC(NDS)-0833, 2021). A site's number counts its element's sites in the structure's order."], "caution": "Some of these results are doubtful; see the notes after them.", "structure": {"cell": {"a": 7.6, "c": 16.188}, "sites": [["Mg", "3a", 0, 0, 0], ["Ag", "18f", 0.0429, 0.2449, 0.6411], ["Ga", "6c", 0, 0, 0.2279], ["Ga", "18f", 0.0078, 0.33, 0.1397]], "relaxed_in": "r²SCAN", "starting_structure": "a calculated one from the Alexandria database"}, "values": {"sites": {"Mg": {"Vzz_1e21_V_per_m2": 2.5, "asymmetry": 0.0, "isotope": "25Mg", "quadrupole_coupling_size_MHz": 12.0, "highest_NQR_line_MHz": 3.61}, "Ag": {"Vzz_1e21_V_per_m2": -2.83, "asymmetry": 0.9}, "Ga1": {"Vzz_1e21_V_per_m2": -2.16, "asymmetry": 0.0, "Vzz_axis": "along c", "isotope": "69Ga", "quadrupole_coupling_size_MHz": 8.95, "highest_NQR_line_MHz": 4.47}, "Ga2": {"Vzz_1e21_V_per_m2": -3.14, "asymmetry": 0.89, "Vzz_axis": "at 37° to its shortest bond (to Ag)", "isotope": "69Ga", "quadrupole_coupling_size_MHz": 13.0, "highest_NQR_line_MHz": 7.3}}}, "ground_state": {"method": "r²SCAN", "program": "dft", "energy_above_hull_meV_per_atom": 61, "magnetic_order": "none"}, "notes_on_the_results": {"notes": ["At Ga1, a coarser mesh of k-points changes the gradient by 7%.", "By Löwdin's projections, Ga1's p orbital along the axis of Vzz holds 0.84 electrons, and the two across it 0.69 each on average; Ga2's p orbital along the axis of Vzz holds 0.76 electrons, and the two across it 0.77 each on average. These counts move charge from anions to cations, so they compare only between sites with like neighbours, and to about 0.03 electron. In our tests an imbalance of under 0.2 electron followed the gradient poorly.", "At Mg and Ag, a coarser mesh of k-points may change the gradient by up to a quarter, or by 0.04 × 10²¹ V/m² where it is small.", "Where the asymmetry is near 1, Vzz's sign and axis say little."]}, "run_times": {"this_property": ["r²SCAN single point with electric field gradients, 2 runs (15 atoms): 29 s (9×9×9 k-mesh) and 29 s (324 k-points) on 16 vCPUs (Intel Xeon).", "r²SCAN single point (15 atoms, 324 k-points): 25 s on 16 vCPUs (Intel Xeon).", "Together these used 22 vCPU-minutes."]}}